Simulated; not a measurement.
{"formula": "Ba3Au3Zn", "space_group": "C2/m", "property": "orbital make-up of the electronic states", "method": {"name": "r²SCAN, with Löwdin's projections of the states", "program": "our DFT code", "known_error": "In our tests on 61 crystals, our DFT code and VASP agreed within 0.05 eV on a centre and 1 point on a share nine times in ten, but another choice of orbitals often changes a share by 10 to 60% of itself, and typically moves a centre by 0.1 eV, or by 0.3 for an early metal's d and 0.7 for a metal's p."}, "notes": ["Our DFT code projects the states on free atoms' orbitals, made orthogonal by Löwdin's method, and our own script averages over energy, so counts and shares are approximate.", "A shell's centre is the mean energy of the middle 80% of its filled states, over all its element's atoms, and its marks are the means around their 10% and 90% points. Its count includes its share of the bonds, so a formally empty shell has one too.", "In our tests against measurement (in arXiv:1505.05245 and arXiv:2007.11150), r²SCAN put the d states of Zn and Cd 1.6 to 3.2 eV too high.", "Energies are from the Fermi level, and states are counted down to −12 eV, or −17 for Ba 5p and Zn 3d. A shell may have gaps between its marks, so its centre is a mean and needn't be a level. Weight in a distant band can pull a mark far out, and the centre too.", "Densities of states are of both spins, and are converged to about 5%, except beside narrow peaks and in dips. Those at the Fermi level are averaged over about 0.1 eV, so beside a steep edge they take in its tail.", "The rest of the states lies in shells that aren't named, such as most elements' outer s, or in no orbital, as between the atoms. Most metals' empty p shells aren't projected on, so their neighbours' counts and shares take in part of that weight.", "The empty d shell of Ba is projected on for the shares, and not for the counts.", "The d shell of Ba is wide enough to take in part of the neighbours' states, so its weight at the Fermi level can be too high.", "These states are calculated without spin–orbit coupling, which would split Au 5d and Ba 5p."], "structure": {"cell": {"a": 12.142, "b": 4.547, "c": 16.82, "beta": 108.79}, "sites": [["Ba", "4i", 0.0338, 0, 0.2737], ["Ba", "4i", 0.1705, 0, 0.5794], ["Ba", "4i", 0.3283, 0, 0.9007], ["Au", "4i", 0.0624, 0, 0.9382], ["Au", "4i", 0.319, 0, 0.2573], ["Au", "4i", 0.454, 0, 0.5745], ["Zn", "4i", 0.3923, 0, 0.1215]], "relaxed_in": "r²SCAN", "starting_structure": "a calculated one from the Alexandria database"}, "values": {"filled_shells": {"Ba 5p": {"electrons_per_atom": 6.0, "centre_eV": -14.23, "lower_mark_eV": -14.5, "upper_mark_eV": -14.0}, "Au 5d": {"electrons_per_atom": 9.8, "centre_eV": -4.62, "lower_mark_eV": -5.3, "upper_mark_eV": -4.1}, "Zn 3d": {"electrons_per_atom": 10.0, "centre_eV": -7.66, "lower_mark_eV": -7.8, "upper_mark_eV": -7.4}}, "states_at_the_fermi_level_per_eV_per_atom": 0.66, "mean_states_per_eV_per_atom_in_ranges_from_the_fermi_level": {"−1.5 to 0 eV": 0.34, "−0.3 to 0 eV": 0.65, "0 to 0.3 eV": 0.67, "0 to 1.5 eV": 0.93}, "shares_at_the_fermi_level_percent": {"Ba 5d": 60, "Au 5d": 3, "the rest": 37}, "states_at_the_fermi_level_per_eV_per_atom_of_its_element": {"Ba 5d": 0.92, "Au 5d": 0.043, "Zn 3d": 0.005}}, "ground_state": {"method": "r²SCAN", "program": "our DFT code", "energy_above_hull_meV_per_atom": 13, "magnetic_order": "none"}, "notes_on_the_results": {"notes": ["Within 1.5 eV of the Fermi level the density of states, per eV and atom and averaged over about 0.1 eV, is highest (1.21) at +1.15 eV. Within 1.5 eV of the Fermi level it is lowest (0.12) at −1.30 eV."]}, "run_times": {"this_property": ["Our DFT code, r²SCAN single point with density of states, 2 runs (14 atoms, 9×9×9 k-mesh, 16×16×16 k-mesh for the density of states): 5.8 to 6.6 min each on 16 vCPUs (AMD EPYC).", "Of these, the runs added for the analysis of the shells (methods run: r²SCAN) used 1.8 vCPU-hours.", "Of these, the runs added for the analysis of the Fermi level (methods run: r²SCAN) used 93 vCPU-minutes.", "A calculation may also rest on runs that weren't added for it."]}}